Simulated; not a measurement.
{"formula": "CuInZrS3", "space_group": "P2_1/m", "property": "lattice thermal conductivity", "of": {"temperature_K": 600}, "method": {"name": "the phonons' Boltzmann equation with three-phonon, four-phonon and isotope scattering, and wave-like tunnelling between branches, on forces from r²SCAN", "program": "The DFT code, phono3py 4.13 and FourPhonon 1.3, with our own scripts for the force constants", "known_error": "In our tests near 300 K, some in PBEsol, crystals that were too anharmonic for this method or had imaginary modes came out at 0.3 to 4 times the measured value."}, "notes": ["The crystal is taken as perfectly ordered, and any mixing of its elements on one kind of site, as in a solid solution, would usually lower the conductivity, and greatly if their masses differ widely.", "Wavevectors q are in the reciprocal axes of the conventional cell.", "The remaining notes are on the crystal's structure and ground state.", "r²SCAN puts Cu's and Ag's filled d levels too high, so such a compound's gap is typically 0.6 to 1.1 eV too narrow, and can close."], "caution": "Some of these results are doubtful; see the notes after them.", "values": {"conductivity_W_per_m_K": null}, "structure": {"cell": {"a": 8.5, "b": 3.725, "c": 8.934, "beta": 110.17}, "sites": [["Cu", "2e", 0.0817, 0.25, 0.1022], ["In", "2e", 0.2173, 0.25, 0.75], ["Zr", "2e", 0.6847, 0.25, 0.6633], ["S", "2e", 0.1203, 0.25, 0.3695], ["S", "2e", 0.534, 0.25, 0.3476], ["S", "2e", 0.7865, 0.25, 0.9619]], "relaxed_in": "r²SCAN", "starting_structure": "a calculated one from the Alexandria database"}, "ground_state": {"method": "r²SCAN", "program": "dft", "energy_above_hull_meV_per_atom": 43, "magnetic_order": "none"}, "notes_on_the_results": {"notes": ["The conductivity isn't settled, since in displacements as large as thermal motion's at 600 K the cubic forces are 30.5% of the harmonic ones, and we trust force constants of the lattice at rest only up to 30%. The fitted force constants give no imaginary phonon.", "Its phonons' widths are on average 21.5% of their frequencies, counting none as over 100%, where we trust this perturbation theory only up to 8%. Without four-phonon scattering, whose calculated rates are unsure once they are so high, the mean width would be 9.6%. The solution itself came to 0.42 W/(m K), as a mean over directions. That and the figures below may be far off, and count as no values. In our tests, crystals that were too anharmonic mostly came out at 0.4 to 0.9 times their measured conductivities, but CuI at 4 times. The force constants were fitted to the forces in 118 randomly displaced supercells, with Born charges found by perturbation theory with r²SCAN.", "By direction, the solution came to 0.26 W/(m K) along a, 0.67 along b and 0.28 along c, and its principal values are 0.22, 0.38 and 0.67. The lowest lies 30° from a.", "The heat capacity is 1.84 MJ/(m³ K). In displacements as large as classical thermal motion's, the cubic forces are 30% of the harmonic ones. The strongest bonds set that figure, which says little of a loosely held atom. Over all the modes, most of which carry little heat, the phonons' widths are on average 21.5% of their frequencies, and would be 9.6% without four-phonon scattering. Four-phonon collisions make 38% of the scattering of those that carry the heat.", "Half of the heat is carried by phonons below 92 cm⁻¹, and nine tenths below 251, in a spectrum that reaches 345. Half is carried by free paths of over 0.72 nm, in modes that hold 5.3% of the heat capacity. Half is carried by phonons that are faster than 1.6 km/s, and half by those that live longer than 0.47 ps. These medians follow whichever modes still carry the heat, so more scattering can raise them. Those figures are of the mean over directions. In the worst one, half of the heat is carried by modes that hold 0.18% of the heat capacity, and the carriers' velocities have a median component that way of 1.4 km/s, and their lifetimes a median of 0.93 ps. In the best, those are 4.4%, 1.5 km/s and 0.47 ps.", "By frequency, in steps of 50 cm⁻¹ from zero, the shares of the heat are 25, 30, 14, 14, 8 and 8%, with 2% above 300. By branch, counted from the lowest at each wavevector, the first 6 carry 6, 11, 2, 1, 4 and 3%, and the other 30 together 73%.", "These are the 8 modes with the largest shares of the heat on this mesh of 735 wavevectors, each with its number of equivalent wavevectors, its frequency, speed and lifetime, and their joint share: branch 2 at q = (1/7, 0, 0), ×2, 13 cm⁻¹, 2.5 km/s, 8.9 ps, 2.2%; branch 2 at q = (0, 1/15, 0), ×2, 16 cm⁻¹, 2.4 km/s, 8.1 ps, 2.1%; branch 2 at q = (0, 1/15, 1/7), ×4, 20 cm⁻¹, 2.1 km/s, 4.7 ps, 1.5%; branch 2 at q = (0, 0, 1/7), ×2, 13 cm⁻¹, 2.0 km/s, 7.9 ps, 1.2%; branch 1 at q = (0, 0, 1/7), ×2, 10 cm⁻¹, 2.1 km/s, 6.3 ps, 1.1%; branch 2 at q = (1/7, 1/15, 0), ×4, 21 cm⁻¹, 2.0 km/s, 3.1 ps, 0.9%; branch 1 at q = (1/7, 1/15, −1/7), ×4, 18 cm⁻¹, 2.0 km/s, 2.6 ps, 0.8%; branch 2 at q = (1/7, 0, −1/7), ×2, 11 cm⁻¹, 1.4 km/s, 7.9 ps, 0.7%. The modes nearest Γ also stand for the longer waves that the mesh misses, so their shares, and those of the lowest frequencies, depend on the mesh. The four-phonon rates are sampled at random, so the lifetime and share of a mode that is scattered mostly that way can be far off.", "It would be 60% higher without four-phonon scattering, the same with one isotope of each element, and the same by relaxation times, which treat every collision as resisting the flow. Tunnelling between modes gives 56% of it, or 0.24 W/(m K), which is left out of the shares of the heat above. Our own correction for the longest sound waves, which phono3py's mesh samples poorly, gives 2% of the conductivity. In grains of 100 nm, whose walls scatter every phonon, it is 0.42 W/(m K), or 100% as much. That includes 0.24 W/(m K) of tunnelling, which was calculated again with the walls' scattering added to the modes' widths. Of the heat in those grains, tunnelling aside, half is carried below 95 cm⁻¹ and nine tenths below 252, and the lowest three branches carry 18%. With tunnelling, the conductivity within such a grain is 0.26 W/(m K) along a, 0.66 along b and 0.28 along c. Tunnelling isn't calculated again for the mean values without four-phonon scattering and with one isotope of each element, but is held at 0.24 W/(m K).", "By the fitted force constants, the lowest optical mode at Γ is 22 cm⁻¹, moving the atoms mostly along b, with 100% of its kinetic energy on In; and the lowest mode of the waves that double the cell, at q = (1/2, 0, 0), is 21 cm⁻¹, moving the atoms mostly along b, with 97% of its kinetic energy on In. Under 40 cm⁻¹ the fit can be off by tens of cm⁻¹, and can hide a weak instability. A mode can be low because its atoms are heavy, so these shares needn't show which atom is held most loosely.", "At 600 K its phonons are strongly damped. Heat then also shifts their frequencies, which is left out, and can change the value by a third or more.", "A separate calculation of its harmonic spectrum, by frozen waves, found no imaginary mode at its own wavevectors."]}, "run_times": {"this_property": ["Drawing of randomly displaced supercells: 2 s on 4 vCPUs (AMD EPYC).", "r²SCAN single point, 90 runs: from 8 s (48 atoms, 2×2×2 k-mesh) to 72 s (60 atoms, 18 k-points) on 16 vCPUs, summing to 33 min.", "r²SCAN single point, 32 runs: from 18 s (36 atoms, 2×2×2 k-mesh) to 38 s (48 atoms, 5 k-points) on 4 vCPUs (Intel Xeon), summing to 15 min.", "r²SCAN DFPT permittivity and Born charges with their ground state (12 atoms, 144 k-points, further k-points of its own for the field's response): 46 s on 16 vCPUs (AMD EPYC).", "phono3py and FourPhonon, phonon Boltzmann transport with three-phonon scattering and randomly sampled four-phonon processes, after a fit of force constants to given forces (12 atoms, 735 three-phonon q-points): 6.1 min on 16 vCPUs (Intel Xeon).", "Together these used 12 vCPU-hours."]}}